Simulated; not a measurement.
{"formula": "V6AuAs", "space_group": "Pm-3", "property": "plasma frequency and Fermi velocity", "method": {"name": "r²SCAN", "program": "The DFT code and BoltzTraP2 26.3.1", "known_error": "In our tests on 28 metals, its plasma frequencies missed the measured ones by 13% in the median and were mostly too high, most of all in the magnets Fe and FeSn, at 1.7 and 2.6 times the measured."}, "notes": ["BoltzTraP2 interpolated the bands from 2300 irreducible k-points. The sums over the Fermi surface are at 300 K, without spin–orbit coupling, averaged over magnetic domains. The plasma frequency is Drude's, unscreened. All electrons are taken to have one mean free path λ, which isn't calculated. Correlations that make electrons heavier are left out.", "These are the figures of the magnetic order that is given, and can change much with that order.", "The remaining notes are on the crystal's structure and ground state.", "r²SCAN can give a metal moments that are too large, or that the real one lacks, and can choose the wrong order."], "caution": "The crystal's structure or ground state is in some doubt; see the notes after the results.", "structure": {"cell": {"a": 4.834}, "sites": [["V", "6f", 0.2548, 0, 0.5], ["Au", "1a", 0, 0, 0], ["As", "1b", 0.5, 0.5, 0.5]], "relaxed_in": "r²SCAN", "starting_structure": "a calculated one from the Open Quantum Materials Database"}, "values": {"plasma_frequency_eV": 1.36, "rms_fermi_velocity_1e5_m_per_s": 1.5, "resistivity_times_mean_free_path_1e-16_ohm_m2": 42.0}, "ground_state": {"method": "r²SCAN", "program": "dft", "energy_above_hull_meV_per_atom": 37, "magnetic_order": "antiferromagnetic"}, "notes_on_the_results": {"notes": ["On their own k-mesh, these sums have 0.44 states per eV and atom at the Fermi level.", "The remaining notes are on the crystal's structure and ground state.", "In its magnetic order, a distortion strains the crystal by up to 0.7% and shifts atoms by up to 0.05 Å, which is averaged out in the structure that is given."]}, "run_times": {"this_property": ["r²SCAN single point with band energies, 9 runs (8 atoms, 864 k-points, spin-polarised): from 28 s (bands at 120 k-points) to 58 s (bands at 892 k-points) on 16 vCPUs (AMD EPYC), summing to 6.5 min.", "BoltzTraP2, band interpolation and Boltzmann transport, 4 runs (8 atoms): from 6 s (12 bands, 120 irreducible k-points) to 35 s (12 bands, 2,300 irreducible k-points) on 4 vCPUs (AMD EPYC), summing to 56 s.", "Together these used 1.8 vCPU-hours."]}}